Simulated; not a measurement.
{"formula": "Ga3AlO6", "space_group": "P-1", "property": "a calculation that gave no result", "of": {"calculation": "a search for hops in a learned potential", "settings": {"ion": "Al", "by": "interstitial"}}, "method": {"name": "a search for hops in a learned potential, for the crystal as relaxed in r²SCAN", "program": "UPET 0.3.1, and the DFT code"}, "notes": ["The remaining notes are on the crystal's structure and ground state.", "The gap in r²SCAN is typically 20 to 30% too narrow, by our tests."], "structure": {"cell": {"a": 6.001, "b": 6.244, "c": 6.498, "alpha": 71.31, "beta": 62.51, "gamma": 76.06}, "sites": [["Ga", "2i", 0.0764, 0.3186, 0.1892], ["Ga", "2i", 0.1054, 0.1787, 0.7049], ["Ga", "2i", 0.401, 0.8149, 0.2957], ["Al", "2i", 0.4206, 0.6808, 0.8207], ["O", "2i", 0.0618, 0.6551, 0.0613], ["O", "2i", 0.1294, 0.9929, 0.248], ["O", "2i", 0.2335, 0.3286, 0.3884], ["O", "2i", 0.2851, 0.6709, 0.6145], ["O", "2i", 0.3706, 0.998, 0.7633], ["O", "2i", 0.4497, 0.352, 0.9365]], "relaxed_in": "r²SCAN", "starting_structure": "an ordered model of a disordered alloy, made by putting other elements into a structure from the Materials Project or the Crystallography Open Database and relaxing it with the learned potential PET-OMat"}, "ground_state": {"method": "r²SCAN", "program": "dft", "energy_above_hull_meV_per_atom": 3, "magnetic_order": "none"}, "notes_on_the_results": {"notes": ["No barrier is given for interstitial Al, since the search in the learned potential failed to reach the saddle of a hop that may decide the barrier, and a second search, in PET-OMat, gave no sound path either. So DFT had no sound path to calculate. The search ran in the learned potential PET-MAD, in a supercell of 80 atoms that repeats every 9.4 Å, with the crystal's lattice held. The interstitial and its saddles were then relaxed again in a cell of 320 atoms (15.1 Å), whose energies are given. The potential has no notion of charge. The interstitial can rest in several forms. Form A is at (0.52, 0.01, 0.95), with 6 O at 1.80 to 2.08 Å and 3 Ga at 2.48 to 2.85 Å (1 atom of Ga has moved 1.5 Å). Form B, which is 0.05 eV higher, is at (0.02, 0.01, 0.93), with 4 O at 1.78 to 1.94 Å, 2 more O at 2.09 to 2.24 Å and 3 Ga at 2.49 to 2.85 Å (1 atom of Ga has moved 1.6 Å). Form C, which is 0.05 eV lower, is at (0.71, 0.01, 0.57), with 4 O at 1.76 to 1.86 Å, 2 more O at 2.24 to 2.29 Å and 3 Ga at 2.46 to 2.75 Å (1 atom of Ga has moved 1.5 Å). Form D, which is 0.22 eV higher, is at (0.06, 0.51, 0.61), with 4 O at 1.76 to 1.79 Å and 4 Ga at 2.50 to 2.90 Å. Energies are counted from the interstitial's lowest form. The interstitial's lowest hops are one from form C to form A, of 2.16 Å along [1 0 −2], with its saddle at 1.71 eV; one from form C to form A, of 4.28 Å, at 1.97 eV; one from form C to form B, of 4.08 Å, at 2.13 eV; one from form A to form D, of 4.37 Å, at 2.35 eV in the smaller cell. A saddle that is given only for the smaller cell couldn't be followed into the larger. Of 40 candidate hops, 4 were followed to a saddle. As the potential relaxes them, without DFT, the hops that it followed to a saddle cross the crystal along [1 0 −1] at 1.97 eV, which is at best an upper limit. That figure doesn't count as a value. As the potential relaxes it, a form of the interstitial has equivalent places 0.6 Å apart, which the search counts as one. No saddle was sought for the step between them, so if the path needs that step, the barrier may be higher. Halfway along, and roughly relaxed by the potential in the smaller cell, 2 hops whose saddles weren't reached lie at 0.44 eV and 0.58 eV. The search broke down there, so that is no result. Their bands had their highest images at 0.39 eV and 2.78 eV when given up, which is no result either. The search was then repeated with PET-OMat as the potential. Halfway along, and roughly relaxed by the potential in the smaller cell, 3 hops whose saddles weren't reached lie at 0.49 eV, 0.60 eV and 0.78 eV. The search broke down there, so that is no result. Their bands had their highest images at 35.24 eV, 76.70 eV and 50.55 eV when given up, which is no result either. Every barrier, place, length and energy here, but the perfect crystal's, comes from structures that the learned potential relaxed and DFT didn't. Fixed settings of the search for hops, unless a run says otherwise: BFGS relaxes the defect's forms to 0.015 eV/Å or for 150 steps, whichever comes first. A band starts with 5 to 9 images between its ends, and has springs of 1 eV/Å² and the improved tangent. FIRE moves it to 0.3 eV/Å or for 25 steps, and then, with its top image climbing and looser limits for the others, to 0.04 eV/Å or for 80 steps. A band that passes a resting place is split there. A top image that hasn't settled is then moved on its own, by BFGS. A hop is given up if its ends relax to other places, if over 0.12 eV/Å is left on its top image, or if an atom jumps over 2.2 Å between images. In a larger cell BFGS relaxes each form and saddle to 0.01 eV/Å or for 110 steps, with a saddle kept from moving along its band. Any band still running 120 minutes into the search is stopped, and so is any relaxation at 180 minutes. Within one search, any second potential only recalculates the energies, with no atom moved, and its figures aren't given here."]}, "run_times": {"this_calculation": ["The learned potential PET-MAD, relaxations and nudged elastic bands for an interstitial's hops (81 atoms, at least 4 paths, minima and saddles relaxed again with 321 atoms): 2.1 h on 16 vCPUs (AMD EPYC).", "The learned potential PET-OMat, relaxations and nudged elastic bands for an interstitial's hops (81 atoms, at least 2 paths, minima and saddles relaxed again with 321 atoms): 2.0 h on 16 vCPUs (AMD EPYC).", "Together these used 65 vCPU-hours."]}}